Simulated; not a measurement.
{"formula": "BaRhO2", "space_group": "Cmcm", "property": "altermagnetism and spin splitting", "method": {"name": "r²SCAN", "program": "our DFT code", "known_error": "Its classing of a given order agreed with a second analysis for all 137 antiferromagnets in our tests, so it is as sure as the calculated order and structure."}, "notes": ["These values belong to the calculated collinear order, which may well not be the real one, and another order would have others.", "In the calculated order, spins are parallel out to 5.02 Å, and opposed in 3/4 of the Rh–Rh pairs at 5.49 Å and in half at 5.77 Å. The real crystal's pattern can be another.", "The remaining notes are on the crystal's structure and ground state.", "Without a U, r²SCAN can turn an insulating oxide or halide with moments into a metal.", "r²SCAN can give a metal moments that are too large, or that the real one lacks, and can choose the wrong order."], "caution": "The crystal's structure or ground state is in some doubt; see the notes after the results.", "structure": {"cell": {"a": 5.765, "b": 9.348, "c": 5.019}, "sites": [["Ba", "4c", 0, 0.3472, 0.25], ["Rh", "4a", 0, 0, 0], ["O", "8g", 0.2304, 0.0921, 0.25]], "relaxed_in": "r²SCAN", "starting_structure": "a calculated one from the Alexandria database"}, "values": {"is_altermagnet": false, "largest_spin_moment_within_a_sphere_μB": 0.22}, "ground_state": {"method": "r²SCAN", "program": "our DFT code", "energy_above_hull_meV_per_atom": 7, "magnetic_order": "antiferromagnetic", "kind_of_order_is_decided_in_this_method": false}, "repeats": [{"of": "an analysis of altermagnetism", "report": ["VASP calculated it again in r²SCAN, from its magnetic order and with no atom moved. The largest moment in an atom's sphere is 0.17 μB, where it was 0.22.", "Spin symmetry: it isn't an altermagnet, since a translation takes one spin's atoms to the other's, which makes the two spins' bands the same at every k-point. None of the orders that the ground state searched is one.", "VASP made no search of its own for magnetic orders."], "run_times": {"this_calculation": ["VASP, r²SCAN single point (32 atoms, 12 k-points, spin-polarised, light settings): 5.7 min on 16 vCPUs (AMD EPYC).", "VASP, r²SCAN single point (32 atoms, 90 k-points, spin-polarised): 25 min on 32 vCPUs (AMD EPYC).", "Together these used 15 vCPU-hours."]}}], "notes_on_the_results": {"notes": ["It isn't an altermagnet, since a translation takes one spin's atoms to the other's, which makes the two spins' bands the same at every k-point. None of the orders that were searched is one.", "The remaining notes are on the crystal's structure and ground state.", "The magnetic order is undecided, since the lowest states are too close to rank with confidence."]}}